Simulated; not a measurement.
{"formula": "UNi2Si2", "space_group": "I4/mmm", "property": "optical response and colour of a metal", "method": {"name": "r²SCAN", "program": "dft", "known_error": "In our tests on 21 metals, its reflectance near 633 nm missed the measured one by 4 percentage points in the median, but by 19 to 28 in copper, TiN and AuAl₂, and in an earlier test by 38 in VN."}, "notes": ["The spectrum is that of independent particles, without local fields or spin–orbit coupling. The free electrons' damping isn't calculated, but taken as 0.1 eV. The transitions between bands are smeared by 0.1 eV, and their lifetimes, which would smooth peaks and dips, are left out.", "A reflectance is a flat surface's at normal incidence, and the colour is that of its mirror reflection in daylight. They and ε are means over polarisations. The film is free-standing and has that mean ε, and the sunlight is AM1.5G. The sphere is far smaller than the wavelength, and a value for a range is a mean over photon energy.", "These are the figures of the magnetic order that is given, and can change much with that order. The plasma energy and colour can be far off if the moments are false. Correlation, which makes the electrons of a narrow f band heavier, is left out, so the real plasma energies are probably lower. r²SCAN misplaces the f levels of uranium, so the transitions from or to them are unreliable.", "The lowest plasmon is taken as the first energy at which ε₁ rises through zero with an ε₂ under 2, or under 5 if that zero is sharp. The strongest peak of energy loss can lie far higher. Over 8 eV ε₁ often grazes zero, so the plasmon can be many eV wide, and another zero could have counted. Its energy hasn't been tested against measurement.", "The remaining notes are on the crystal's structure and ground state.", "A partly filled 5f shell has several states in r²SCAN, and a calculation can end in one that is up to 0.1 eV per atom above the lowest, with another gap and another ranking of the magnetic orders. In our tests, r²SCAN's volumes for metals with moments on uranium ran from 4% too small to 7% too large.", "DFT can miss strong correlation in the 5f bands of uranium, so the real states at the Fermi level may be quite different.", "r²SCAN can give a metal moments that are too large, or that the real one lacks, and can choose the wrong order."], "caution": "The crystal's structure or ground state is in some doubt; see the notes after the results.", "structure": {"cell": {"a": 4.009, "c": 9.295}, "sites": [["U", "2a", 0, 0, 0], ["Ni", "4d", 0, 0.5, 0.25], ["Si", "4e", 0, 0, 0.3719]], "relaxed_in": "r²SCAN", "starting_structure": "a measured one from the Crystallography Open Database"}, "values": {"unscreened_plasma_energy_of_free_electrons_eV": 3.34, "least_unscreened_plasma_energy_over_polarisations_eV": 2.49, "polarisation_of_plasmon_and_onset": "across c", "lowest_plasmon_eV": 17.44, "interband_onset_eV": null, "reflectance_percent": {"450 nm": 37, "550 nm": 48, "633 nm": 52, "650 nm": 53}, "permittivity_at_633_nm": {"ε1": -1.4, "ε2": 16}, "interband_ε2": {"0.5 eV": 25, "0.75 eV": 40, "1 eV": 45, "1.25 eV": 37, "1.5 eV": 22, "2 eV": 15, "3 eV": 9.0, "5 eV": 10}, "plasmonic_quality_−ε1/ε2_at_633_nm": 0.09, "colour_CIELAB": {"L*": 75, "a*": -1, "b*": 12, "C*": 12}, "sunlight_absorbed_by_an_opaque_piece_percent": 46, "daylight_through_a_10_nm_film_percent": 32, "width_of_hyperbolic_range_eV": 0.0, "absorption_of_a_small_sphere_in_water_um2_per_um3": {"400 to 700 nm": 19, "700 to 1350 nm": 5.1}, "mean_interband_ε2_from_800_to_2500_nm": 36}, "ground_state": {"method": "r²SCAN", "program": "dft", "energy_above_hull_meV_per_atom": 0, "magnetic_order": "antiferromagnetic"}, "notes_on_the_results": {"notes": ["The free electrons' plasma energy is 3.34 eV (3.7 across c and 2.5 along c). The plasmon is given for light polarised across c, where the crystal conducts best. That polarisation's ε₁ first rises through zero at 0.63 eV, but with an ε₂ of 31 that is too damped to count as a plasmon. The lowest zero that is sharp, or has little loss, is the plasmon at 17.44 eV.", "Up to 8 eV, the mean ε₂ of the transitions between bands has local peaks of 46 at 1.0 eV and 11 at 4.5 eV. For light polarised across c, the ε₂ of the transitions between bands is already over 1 at 0.3 eV, the lowest energy that is looked at, so no onset is given. A clear window, in which it stays under 1 just above the plasmon, is looked for only where the plasmon lies under 5 eV.", "At 633 nm, depending on the polarisation, it reflects 51% across c and 55% along c, a contrast of 4 points.", "Between 0.5 and 5 eV, a small sphere of it in water absorbs with its most prominent peak at 2.72 eV, where its cross-section for each volume is 25 μm² per μm³ and ε is 0.57 + 9.9i for the polarisation that absorbs most. By 5 eV that cross-section has risen further, to 40. The sphere's plasmon needs ε₁ near −3.5 and a small ε₂.", "From 6.31 eV to 6.87 eV, ε₁ is negative for one polarisation and positive for another, and that is the widest of several such stretches. But to count as hyperbolic it has to be larger in size than ε₂ in both, and no such range is 0.05 eV wide. Within that stretch it comes nearest at 6.76 eV, where ε is −0.96 + 10i across c and 0.99 + 11i along c.", "The remaining notes are on the crystal's structure and ground state.", "The ground state's moments on uranium are the spins alone, without the orbital moments that spin–orbit coupling brings. The real moments on uranium, and their order, may be quite different, and in many such metals they vanish."]}, "run_times": {"this_property": ["r²SCAN single point with independent-particle optics (10 atoms, 576 k-points, 90 empty bands, spin-polarised): 48 min on 4 vCPUs (AMD EPYC)."]}}